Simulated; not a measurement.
{"fragment": "SiH3CH3", "formula": "SiCH6", "face": "NiSi₂(111)", "about": "Part of a network of reactions for the thermal atomic layer deposition of NiSi2 on itself. The slab was cut from the crystal at rev-vdW-DF2's lattice (a = 5.437 Å), and is 10.9 Å thick, with its lowest 50% of atoms held and Si outermost. In rev-vdW-DF2 it had the lowest surface energy of 18 endings of 9 low-index faces that aren't polar, each in its smallest cell, at chemical potentials midway between those of the film's equilibria with its two neighbouring solids. In rev-vdW-DF2's tests of this slab with Cl, CO and an adatom, a finer k-mesh than the energies' moved an energy of adsorption by up to 0.02 eV (2.5%), a wider cell (where the site was the same) by 0.009 eV (1.1%), and more held layers by 0.01 eV (1.2%), where the percentages are of those energies' mean size.", "method": "Plane-wave PAW DFT. rev-vdW-DF2 made the structures and vibrations, from starts that learned potentials proposed, and r²SCAN+rVV10, optB88-vdW and RPBE are single points on those structures. optB88-vdW is close kin to rev-vdW-DF2, so their agreement shows little, and RPBE has no dispersion, so it binds large fragments too weakly. A star marks what is adsorbed. Each fragment is alone in its cell on a clean face, where a film that grows is crowded and rough. Energies are electronic, with no zero-point energy unless they say so. The slab is Ni36Si72, with its lowest 54 atoms held, in a cell of 1.15 nm² by 30 Å, with a dipole correction. Its k-mesh is 2×2 shifted for structures and 3×3 shifted for energies, which are extrapolated from a Gaussian smearing of 0.2 eV. Each energy had a search for lower electronic states. rev-vdW-DF2's also tested for a magnet, and the other methods have spin only where it found one. Free molecules and solids were relaxed in rev-vdW-DF2 too, in cells and meshes of their own, and each method has one cutoff for them and the slab. Atoms count as bonded within 1.22 times the sum of their covalent radii plus 0.1 Å, and hollows of different stacking aren't told apart. Wavenumbers are with the slab held still, so by the reduced mass the stretch of a bond to one of its atoms is too low, by up to about half where that atom is much the lighter.", "search": "The learned potential PET-MAD relaxed 40 starts, which were made by bringing the free molecule down onto the face, so a form that lies behind a barrier isn't among them. It then tried 16 changes to the lowest. Another learned potential relaxed 96 more starts. DFT relaxed 5 of the proposed structures.", "known_errors": ["Against 9 binding energies of H, O and small molecules on Ru, Rh and Ir, derived from measurements, the mean absolute error was 0.33 eV (29% of the mean size) in rev-vdW-DF2, 0.49 (43%) in r²SCAN+rVV10, 0.33 (29%) in optB88-vdW and 0.29 (25%) in RPBE. In rev-vdW-DF2, all of them were too strong. RPBE's error is mostly that of NH₃ and two alkanes, which it binds too weakly or not at all. In rev-vdW-DF2, 7 differences between them of over 0.2 eV (0.61 on average) were 25% off, and 100% had the right sign. So rev-vdW-DF2 missed our pass mark (0.2 eV and 25%, with differences under 50% off and 85% right in sign). Trends between faces are barely tested. No measured case had a halogen, a precursor or a large ligand, or was on Mo or a compound.", "A random 75 early fragments were searched again, about three times as hard and from another seed. In rev-vdW-DF2 that found a state over 0.1 eV lower (3% of a mean formation energy) in 6 of them, by at most 0.8 eV. The larger ones among them had had about 50 to 65 starts on PET-MAD, where later ones have 112."], "adsorption_energy_eV": {"reaction": "SiH3CH3(g) → SiH3CH3*", "rev-vdW-DF2": -0.28, "r²SCAN+rVV10": -0.28, "optB88-vdW": -0.35, "RPBE": 0.14, "range": "0.49 eV, 187% of their mean size (0.07 eV without RPBE)", "signs": "differ, but only by RPBE's"}, "formation_energy_eV": {"reaction": "CH4(g) + SiH4(g) → SiH3CH3* + H2(g)", "rev-vdW-DF2": -0.03, "r²SCAN+rVV10": -0.02, "optB88-vdW": -0.1, "RPBE": 0.46, "range": "0.56 eV, 367% of their mean size (0.08 eV without RPBE)", "signs": "differ, but only by RPBE's"}, "desorption": {"about": "Whole, by detailed balance with an ideal gas, assuming that every collision sticks with no barrier, on 15 sites a nm². It may react sooner. The adsorbate's atoms vibrate harmonically on a rigid slab, with imaginary modes and those under 50 cm⁻¹ raised to that, which understates the entropy of what is loosely bound.", "°C": [200, 300, 400], "rev-vdW-DF2_zero_point_change_on_adsorbing_eV": 0.02, "free_energy_of_adsorption_at_10_Pa_eV": {"rev-vdW-DF2": [0.77, 0.98, 1.18], "r²SCAN+rVV10": [0.77, 0.98, 1.18], "optB88-vdW": [0.71, 0.91, 1.11]}, "log10_rate_constant_per_s": {"rev-vdW-DF2": [12.3, 12.6, 12.8], "r²SCAN+rVV10": [12.3, 12.6, 12.8], "optB88-vdW": [11.6, 12.0, 12.3], "range": [0.7, 0.6, 0.5]}, "unbound_at_this_structure_or_too_weakly_bound_for_a_rate_in": ["RPBE"]}, "in_rev-vdW-DF2": {"bonded": "no bond to the slab", "bonds_to_the_slab_Å": "none, and the nearest contact is 3.20 Å", "own_bonds_Å": {"C1–H2": 1.1, "C1–H3": 1.1, "C1–H4": 1.1, "C1–Si5": 1.88, "Si5–H6": 1.49, "Si5–H7": 1.5, "Si5–H8": 1.5}, "bader_charge_e": -0.03, "bader_charges_e": {"C1": -0.72, "H2": 0.02, "H3": 0.0, "H4": 0.02, "Si5": 2.66, "H6": -0.66, "H7": -0.67, "H8": -0.67}, "work_function_eV": {"clean": 4.74, "with_it": 4.69}, "largest_move_of_a_slab_atom_Å": 0.01, "wavenumbers_cm-1": "20 31 52 59 85 121 221 503 505 679 848 852 903 919 929 1239 1402 1405 2130 2134 2152 2941 3011 3023", "structure_Å": "C1 0.00 0.00 3.41; H2 0.09 0.96 3.94; H3 -0.28 0.22 2.37; H4 -0.83 -0.57 3.86; Si5 1.60 -0.97 3.50; H6 1.96 -1.25 4.93; H7 1.48 -2.29 2.79; H8 2.73 -0.21 2.87"}, "run_times": ["a search for a fragment's poses with the learned potential PET-MAD (116 atoms): 370 s on 16 vCPUs (AMD EPYC).", "relaxations with a learned potential, and not DFT (116 atoms): 11 s on one shared H100.", "rev-vdW-DF2 relaxation of a slab, 6 runs (108 to 116 atoms): 33 to 307 s each on 16 vCPUs (AMD EPYC).", "rev-vdW-DF2 single point on a slab, with a search for lower electronic states, 3 runs (108 to 116 atoms): 26 to 455 s each on 16 vCPUs (AMD EPYC).", "r²SCAN+rVV10 single point on a slab, with a search for lower electronic states, 2 runs (108 to 116 atoms): 154 to 243 s each on 16 vCPUs (AMD EPYC).", "optB88-vdW single point on a slab, with a search for lower electronic states, 2 runs (108 to 116 atoms): 47 to 75 s each on 16 vCPUs (AMD EPYC).", "RPBE single point on a slab, with a search for lower electronic states, 2 runs (108 to 116 atoms): 34 to 62 s each on 16 vCPUs (AMD EPYC).", "rev-vdW-DF2 force constants of an adsorbate by finite differences in the DFT code, 2 runs (116 atoms): 458 to 552 s each on 16 vCPUs (AMD EPYC)."]}